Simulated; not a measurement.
{"formula": "LaMg3Pd2", "space_group": "P6/mmm", "property": "orbital make-up of the electronic states", "method": {"name": "r²SCAN, with Löwdin's projections of the states", "program": "our DFT code", "known_error": "In our tests on 61 crystals, our DFT code and VASP agreed within 0.05 eV on a centre and 1 point on a share nine times in ten, but another choice of orbitals often changes a share by 10 to 60% of itself, and typically moves a centre by 0.1 eV, or by 0.3 for an early metal's d and 0.7 for a metal's p."}, "notes": ["Our DFT code projects the states on free atoms' orbitals, made orthogonal by Löwdin's method, and our own script averages over energy, so counts and shares are approximate.", "A shell's centre is the mean energy of the middle 80% of its filled states, over all its element's atoms, and its marks are the means around their 10% and 90% points. Its count includes its share of the bonds, so a formally empty shell has one too.", "Energies are from the Fermi level, and states are counted down to −12 eV, or −17 for La 5d. A shell may have gaps between its marks, so its centre is a mean and needn't be a level. Weight in a distant band can pull a mark far out, and the centre too.", "Densities of states are of both spins, and are converged to about 5%, except beside narrow peaks and in dips. Those at the Fermi level are averaged over about 0.1 eV, so beside a steep edge they take in its tail.", "The d shell of La is wide enough to take in part of the neighbours' states, so its weight in the filled states and at the Fermi level can be too high.", "The f shell of La is empty in the free atom, so its count is mixed in from other states, and its weight in the filled states and at the Fermi level depends much on the projection."], "caution": "Some of these results are doubtful; see the notes after them.", "structure": {"cell": {"a": 5.85, "c": 4.309}, "sites": [["La", "1a", 0, 0, 0], ["Mg", "3g", 0.5, 0, 0.5], ["Pd", "2c", "1/3", "2/3", 0]], "relaxed_in": "r²SCAN", "starting_structure": "a calculated one from the Alexandria database"}, "values": {"filled_shells": {"La 5d": {"electrons_per_atom": 2.4, "centre_eV": -1.64, "lower_mark_eV": -4.2, "upper_mark_eV": -0.2}, "La 4f": {"electrons_per_atom": 0.1, "centre_eV": -1.86, "lower_mark_eV": -3.6, "upper_mark_eV": -0.1}, "Pd 4d": {"electrons_per_atom": 9.6, "centre_eV": -3.08, "lower_mark_eV": -3.9, "upper_mark_eV": -2.1}}, "states_at_the_fermi_level_per_eV_per_atom": 0.5, "mean_states_per_eV_per_atom_in_ranges_from_the_fermi_level": {"−1.5 to 0 eV": 0.45, "−0.3 to 0 eV": 0.54, "0 to 0.3 eV": 0.54, "0 to 1.5 eV": 0.56}, "shares_at_the_fermi_level_percent": {"La 5d": 45, "Pd 4d": 9, "La 4f": 3, "the rest": 43}, "states_at_the_fermi_level_per_eV_per_atom_of_its_element": {"La 5d": 1.37, "La 4f": 0.088, "Pd 4d": 0.14}}, "ground_state": {"method": "r²SCAN", "program": "our DFT code", "energy_above_hull_meV_per_atom": 50, "magnetic_order": "ferromagnetic"}, "notes_on_the_results": {"notes": ["Within 1.5 eV of the Fermi level the density of states, per eV and atom and averaged over about 0.1 eV, is highest (0.67) at +0.65 eV. Within 1.5 eV of the Fermi level it is lowest (0.35) at −1.05 eV.", "The rest of the states lies in shells that aren't named, such as most elements' outer s, or in no orbital, as between the atoms. At the Fermi level it is so large that the named shells are a poor description. Most metals' empty p shells aren't projected on, so their neighbours' counts and shares take in part of that weight.", "The remaining notes are on the crystal's structure and ground state.", "Another structure of this formula, one from Alexandria in space group P6/mmm too but with its atoms arranged differently, lies 29 meV per atom below the crystal.", "DFT often gives a metal weak moments that the real one lacks, so this one's may not be real."]}, "run_times": {"this_property": ["Our DFT code, r²SCAN single point with density of states, 2 runs (6 atoms, 2,535-point k-mesh for the density of states, spin-polarised): 25 s (392 k-points) and 52 s (1,573 k-points) on 16 vCPUs (Intel Xeon)."]}}